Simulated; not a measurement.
{"formula": "Mg3Ni2Cu", "space_group": "Cmmm", "property": "optical response and colour of a metal", "method": {"name": "r²SCAN", "program": "dft", "known_error": "In our tests on 21 metals, its reflectance near 633 nm missed the measured one by 4 percentage points in the median, but by 19 to 28 in copper, TiN and AuAl₂, and in an earlier test by 38 in VN."}, "notes": ["The spectrum is that of independent particles, without local fields or spin–orbit coupling. The free electrons' damping isn't calculated, but taken as 0.1 eV. The transitions between bands are smeared by 0.1 eV, and their lifetimes, which would smooth peaks and dips, are left out.", "A reflectance is a flat surface's at normal incidence, and the colour is that of its mirror reflection in daylight. They and ε are means over polarisations. The film is free-standing and has that mean ε, and the sunlight is AM1.5G. The sphere is far smaller than the wavelength, and a value for a range is a mean over photon energy. The dip is the lowest clear local minimum from 390 to 750 nm, and its place is only rough.", "The lowest plasmon is taken as the first energy at which ε₁ rises through zero with an ε₂ under 2, or under 5 if that zero is sharp. The strongest peak of energy loss can lie far higher. Over 8 eV ε₁ often grazes zero, so the plasmon can be many eV wide, and another zero could have counted. Its energy hasn't been tested against measurement."], "structure": {"cell": {"a": 4.359, "b": 13.086, "c": 2.984}, "sites": [["Mg", "2a", 0, 0, 0], ["Mg", "4i", 0, 0.3289, 0], ["Ni", "4j", 0, 0.1639, 0.5], ["Cu", "2c", 0.5, 0, 0.5]], "relaxed_in": "r²SCAN", "starting_structure": "a calculated one from the Alexandria database"}, "values": {"unscreened_plasma_energy_of_free_electrons_eV": 6.16, "least_unscreened_plasma_energy_over_polarisations_eV": 5.15, "polarisation_of_plasmon_and_onset": "along a", "lowest_plasmon_eV": 13.97, "interband_onset_eV": null, "reflectance_percent": {"450 nm": 62, "550 nm": 56, "633 nm": 57, "650 nm": 58}, "permittivity_at_633_nm": {"ε1": -5.4, "ε2": 15}, "dip_in_reflectance": {"wavelength_nm": 560, "reflectance_percent": 56}, "interband_ε2": {"0.5 eV": 69, "0.75 eV": 27, "1 eV": 19, "1.25 eV": 15, "1.5 eV": 14, "2 eV": 15, "3 eV": 11, "5 eV": 4.1}, "plasmonic_quality_−ε1/ε2_at_633_nm": 0.35, "colour_CIELAB": {"L*": 80, "a*": 1, "b*": -4, "C*": 4}, "sunlight_absorbed_by_an_opaque_piece_percent": 30, "daylight_through_a_10_nm_film_percent": 26, "width_of_hyperbolic_range_eV": 0.0, "absorption_of_a_small_sphere_in_water_um2_per_um3": {"400 to 700 nm": 17, "700 to 1350 nm": 5.1}, "mean_interband_ε2_from_800_to_2500_nm": 24}, "ground_state": {"method": "r²SCAN", "program": "dft", "energy_above_hull_meV_per_atom": 67, "magnetic_order": "none"}, "notes_on_the_results": {"notes": ["The free electrons' plasma energy is 6.16 eV (6.7 along a, 6.5 along b and 5.2 along c). The plasmon is given for light polarised along a, where the crystal conducts best. With the transitions between bands, the lowest plasmon lies at 13.97 eV, where that polarisation's ε₁ rises through zero and ε₂, with the free electrons' part, is 0.65.", "Up to 8 eV, the mean ε₂ of the transitions between bands has a local peak of 17 at 2.4 eV. For light polarised along a, the ε₂ of the transitions between bands is already over 1 at 0.3 eV, the lowest energy that is looked at, so no onset is given. A clear window, in which it stays under 1 just above the plasmon, is looked for only where the plasmon lies under 5 eV.", "At 633 nm, depending on the polarisation, it reflects 55% along a, 57% along b and 60% along c, a contrast of 5 points.", "The absorption of a small sphere of it in water has no strong, clear peak between 0.5 and 5 eV, but rises to 124 μm² per μm³ by 5 eV. The sphere's plasmon needs ε₁ near −3.5 and a small ε₂."]}, "run_times": {"this_property": ["r²SCAN single point with independent-particle optics (6 atoms, 720 k-points, 180-point k-mesh for the optics, 81 bands, k·p interpolation between the k-points): 60 s on 4 vCPUs (AMD EPYC)."]}}